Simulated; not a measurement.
{"step": "CH3CH2CH* → CH3CH2C* + H*", "face": "NiSi(111)", "about": "Part of a network of reactions for the thermal atomic layer deposition of NiSi on itself. The slab was cut from the crystal at rev-vdW-DF2's lattice (a = 5.156, b = 3.364, c = 5.600 Å), and is 8.2 Å thick, with its lowest 57% of atoms held and Ni and Si outermost. In rev-vdW-DF2 it had the lowest surface energy, by only 1 to 3%, of 39 endings of 9 low-index faces that aren't polar, each in its smallest cell, at chemical potentials midway between those of the film's equilibria with its two neighbouring solids. In rev-vdW-DF2's tests of this slab with Cl, CO and an adatom, a finer k-mesh than the energies' moved an energy of adsorption by up to 0.01 eV (0.8%), a wider cell (where the site was the same) by 0.009 eV (0.7%), and more held layers by 0.03 eV (2.3%), where the percentages are of those energies' mean size.", "method": "Plane-wave PAW DFT in our DFT code. rev-vdW-DF2 made the structures and vibrations, from starts that learned potentials proposed, and r²SCAN+rVV10, optB88-vdW and RPBE are single points on those structures. optB88-vdW is close kin to rev-vdW-DF2, so their agreement shows little, and RPBE has no dispersion, so it binds large fragments too weakly. A star marks what is adsorbed. Each fragment is alone in its cell on a clean face, where a film that grows is crowded and rough. Energies are electronic, with no zero-point energy unless they say so. The slab is Ni42Si48, with its lowest 51 atoms held, in a cell of 1.16 nm² by 25 Å, with a dipole correction. Its k-mesh is 2×2 shifted for structures and 3×3 shifted for energies, which are extrapolated from a Gaussian smearing of 0.2 eV. Each energy had a search for lower electronic states. rev-vdW-DF2's also tested for a magnet, and the other methods have spin only where it found one. Wavenumbers are with the slab held still, so by the reduced mass the stretch of a bond to one of its atoms is too low, by up to about half where that atom is much the lighter. Reactants and products are each at their lowest found, and apart, from runs that aren't among those timed here. Atoms count as bonded within 1.22 times the sum of their covalent radii plus 0.1 Å, and hollows of different stacking aren't told apart.", "search": "The learned potential PET-MAD began 18 scans and 40 guesses with the bonds half made, and refined the lowest, which it also tried at 24 other places. Another learned potential climbed from 32 copies of the lowest tops. DFT tried 4 of the lowest paths, and a lower one may exist. Moves between sites and conformers are taken to be faster than the step. One calculator jumped between all these structures, which is the likely cause of any warning on its trajectory's energy.", "known_errors": ["Against 15 barriers of small molecules on Ru, Rh, Ir and NiAl, derived from measurements (three are those of functionals that match molecular beams, one of them RPBE), the mean absolute error was 0.41 eV (46% of the mean size) in rev-vdW-DF2, 0.50 (55%) in r²SCAN+rVV10, 0.35 (39%) in optB88-vdW and 0.16 (18%) in RPBE. On average rev-vdW-DF2 put the 7 from the gas 0.56 eV (77%) too low, the 5 splittings on the surface 0.29 eV (31%) too low and the 3 recombinations 0.28 eV (22%) too high. In rev-vdW-DF2, 29 differences between them of over 0.2 eV (0.87 on average) were 58% off, and 86% had the right sign. So rev-vdW-DF2 missed our pass mark (0.2 eV and 25%, with differences under 50% off and 85% right in sign). RPBE met it. Trends between faces are barely tested. No measured case had a halogen, a precursor or a large ligand, or was on Mo or a silicide.", "A random 162 steps were searched again on PET-MAD alone, about three times as hard and from another seed. In rev-vdW-DF2 its top was over 0.1 eV lower (about 14% of a typical barrier) in 24, and that much higher in 11. Only 10 of the lower ones were converged saddles that lead to the products, and those were at most 0.5 eV lower.", "As a test of the program alone, VASP made r²SCAN+rVV10 single points on the same structures for 1099 steps of smaller fragments without spin. Its barriers differed from our DFT code's by a mean 0.004 eV (0.6% of their mean size), and by at most 0.03."], "outcome": "The top is a saddle that was converged on DFT's forces, with a negative curvature along its mode. DFT relaxations from its two sides gave the structures before and after it. Those could stop at 0.05 eV/Å, so either may be a shelf and no true minimum.", "top_above_the_reactants_eV": {"rev-vdW-DF2": 1.16, "r²SCAN+rVV10": 1.24, "optB88-vdW": 1.17, "RPBE": 1.14, "range": "0.10 eV, 8% of their mean size (0.08 eV without RPBE)"}, "reaction_energy_eV": {"rev-vdW-DF2": 0.03, "r²SCAN+rVV10": -0.02, "optB88-vdW": 0.04, "RPBE": 0.1, "range": "0.12 eV, of values near zero (0.06 eV without RPBE)", "signs": "too near zero to tell"}, "rates": {"about": "By transition-state theory, at kT/h over the highest in free energy of the top and the two sides, with no tunnelling, diffusion or count of equivalent paths. Where two fragments meet, a constant is per site, and is to be multiplied by both coverages. The adsorbate's atoms vibrate harmonically on a rigid slab, with imaginary modes and those under 50 cm⁻¹ raised to that, which understates the entropy of what is loosely bound.", "°C": [200, 300, 400], "forward": {"rev-vdW-DF2_zero_point_change_to_the_top_eV": -0.17, "rev-vdW-DF2_prefactor_over_the_top_at_300_°C_per_s": "1.7e+13", "log10_rate_constant_per_s": {"rev-vdW-DF2": [2.6, 4.5, 5.9], "r²SCAN+rVV10": [1.8, 3.8, 5.3], "optB88-vdW": [2.5, 4.5, 5.8], "RPBE": [2.8, 4.7, 6.0], "range": [1.0, 0.9, 0.7], "range_without_RPBE": [0.8, 0.7, 0.6]}}, "backward": {"rev-vdW-DF2_zero_point_change_to_the_top_eV": -0.06, "rev-vdW-DF2_prefactor_over_the_top_at_300_°C_per_s": "1.1e+13", "log10_rate_constant_per_s": {"rev-vdW-DF2": [1.6, 3.6, 5.0], "r²SCAN+rVV10": [0.2, 2.5, 4.1], "optB88-vdW": [1.6, 3.7, 5.1], "RPBE": [2.5, 4.4, 5.7], "range": [2.3, 1.9, 1.6], "range_without_RPBE": [1.4, 1.2, 1.0]}}}, "in_rev-vdW-DF2": {"apart": {"CH3CH2CH*": "C to 2 Si", "CH3CH2C*": "C to 3 Si", "H*": "H to 1 Si"}, "along_the_path": {"before": {"eV_against_the_top_on_the_structures_mesh": -1.17, "parting_C1–H2_Å": 1.11, "bonded": "C to 2 Si"}, "top": {"eV_against_the_top_on_the_structures_mesh": 0.0, "parting_C1–H2_Å": 1.76, "bonded": "C to 2 Si; H to 1 Si"}, "after": {"eV_against_the_top_on_the_structures_mesh": -1.07, "parting_C1–H2_Å": 4.09, "bonded": "C to 3 Si; H to 1 Si"}}, "at_the_top": {"bonds_to_the_slab_Å": {"C1–Si(s)": [1.85, 1.89], "H2–Si(s)": [1.64]}, "own_bonds_Å": {"C1–C3": 1.5, "C3–H4": 1.1, "C3–H5": 1.11, "C3–C6": 1.53, "C6–H7": 1.1, "C6–H8": 1.1, "C6–H9": 1.1}, "bader_charge_e": -1.7, "bader_charges_e": {"C1": -1.43, "H2": -0.37, "C3": 0.07, "H4": 0.01, "H5": 0.01, "C6": 0.03, "H7": -0.0, "H8": -0.0, "H9": -0.01}, "work_function_eV": {"clean": 4.92, "with_it": 4.6}, "largest_move_of_a_slab_atom_Å": 0.22, "wavenumbers_cm-1": "1047i 54 83 114 234 257 333 456 614 694 752 919 1013 1048 1091 1221 1282 1359 1398 1412 1441 1445 2885 2931 2938 3001 3015", "structure_Å": "C1 0.00 0.00 1.01; H2 1.36 1.10 1.21; C3 -0.44 -0.28 2.42; H4 -0.83 0.65 2.88; H5 -1.30 -0.98 2.38; C6 0.66 -0.89 3.29; H7 0.30 -1.08 4.31; H8 1.53 -0.21 3.35; H9 1.01 -1.84 2.87; Si(s) -0.80 1.06 -0.29; Si(s) 0.93 -1.12 -0.20; Si(s) 2.34 1.65 0.02"}}, "run_times": ["a search for a fragment's poses with the learned potential PET-MAD (99 atoms): 589 s on 16 vCPUs (AMD EPYC).", "a search for a step's saddles with the learned potential PET-MAD (99 atoms): 617 s on 16 vCPUs (AMD EPYC).", "rev-vdW-DF2 search for a saddle and its ends in our DFT code, with the learned potential PET-MAD choosing the steps, 2 runs (99 atoms): 797 to 1,191 s each on 16 vCPUs (AMD EPYC).", "rev-vdW-DF2 relaxation of a slab in our DFT code (90 atoms): 40 s on 16 vCPUs (AMD EPYC).", "rev-vdW-DF2 single point on a slab in our DFT code, with a search for lower electronic states, 3 runs (90 to 99 atoms): 27 to 490 s each on 16 vCPUs (AMD EPYC).", "r²SCAN+rVV10 single point on a slab in our DFT code, with a search for lower electronic states, 2 runs (90 to 99 atoms): 126 to 210 s each on 16 vCPUs (AMD EPYC).", "optB88-vdW single point on a slab in our DFT code, with a search for lower electronic states, 2 runs (90 to 99 atoms): 44 to 72 s each on 16 vCPUs (AMD EPYC).", "RPBE single point on a slab in our DFT code, with a search for lower electronic states, 2 runs (90 to 99 atoms): 29 to 59 s each on 16 vCPUs (AMD EPYC).", "searches for saddles and their ends with a learned potential, and not DFT (99 atoms): 6 s on one shared H100.", "rev-vdW-DF2 force constants of an adsorbate by finite differences in our DFT code, 2 runs (99 atoms): 550 to 619 s each on 16 vCPUs (AMD EPYC)."]}